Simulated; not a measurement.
{"formula": "RaCo2N2", "space_group": "I4/mcm", "property": "magnetic ground state among collinear orders", "method": {"name": "r²SCAN", "program": "dft", "known_error": "On metals of V to Ni other than oxides and halides in our tests, it told rightly whether a magnet has a net moment or is an antiferromagnet in 82 of 96, made strong magnets' net moments 14% too large on average, and gave moments to 13 of 22 that have no magnetic order."}, "notes": ["The moments are spins alone, and a site's is that within a sphere whose radius is about 0.4 of its atom's shortest bond.", "The values with spin–orbit coupling rest on a further run, with no atom moved and the spins started along c. All the others leave it out.", "One compound that might be among its lowest competing phases, RaCoN (structure by analogy, space group Pnma, with 60 atoms in its primitive cell), went uncalculated, so the energy above the hull may be too low.", "Nearly all the compounds of Ra from which the hull is built are copies of like elements' compounds, so a missing competing phase is likelier than usual.", "Plain r²SCAN's moments in the antiferromagnetic metals that we tested were about right where the measured ones are large, but 1 to 2 μB too high where those are about 2 μB or less. Plain r²SCAN also gives moments, small or large, to many metals that have no magnetic order.", "r²SCAN puts the magnetic metals Cr, Fe and Co too low in energy beside many of their compounds, so this crystal's energy above the hull may be too high."], "caution": "Some of these results are doubtful; see the notes after them.", "values": {"magnetic_order": "antiferromagnetic", "kind_of_order_is_decided_in_this_method": true, "net_moment_μB_per_formula_unit": 0.0, "site_moments_μB": {"Co": [0.7, -0.7]}, "with_spin_orbit": {"sizes_of_spin_moments_μB": {"Co": 0.72}}, "without_it_on_the_same_k_points": {"sizes_of_spin_moments_μB": {"Co": 0.72}}, "list_of_orders": [{"order": "the ground state's order (spins opposed in all of the Co–Co pairs at 2.26 Å, half at 3.34 Å and none at 5.13 Å)", "energy_meV_per_magnetic_atom": -2.4}, {"order": "spins opposed in all of the Co–Co pairs at 2.26 Å, half at 3.34 Å and all at 5.13 Å (0.5 μB on Co)", "energy_meV_per_magnetic_atom": -2.2}, {"order": "spins opposed in all of the Co–Co pairs at 2.26 Å and all at 5.13 Å (0.5 μB on only half of the Co)", "energy_meV_per_magnetic_atom": -1.1}, {"order": "no moments", "energy_meV_per_magnetic_atom": 0}]}, "structure": {"cell": {"a": 6.069, "c": 9.389}, "sites": [["Ra", "4a", 0, 0, 0.25], ["Co", "8h", 0.1317, 0.6317, 0], ["N", "8h", 0.336, 0.836, 0]], "relaxed_in": "r²SCAN", "starting_structure": "a guess, made by putting other elements into another crystal's structure, with its cell estimated from like compounds, by learned potentials and a fit to DFT's volumes"}, "ground_state": {"method": "r²SCAN", "program": "dft", "energy_above_hull_meV_per_atom": 22}, "notes_on_the_results": {"notes": ["By their coarse meshes of k-points, the list's energies can be several meV off.", "Spins are opposed in all of the Co–Co pairs at 2.26 Å. The spins form (100) layers 1.4 to 1.6 Å apart, two up and two down. The pairs that N bridges at over 140° are Co–N–Co at 3.36 Å (141°), half opposed. DFT often gives a metal weak moments that the real one lacks, so this one's may not be real.", "This is the lowest state found from 15 collinear starts. The list's distances and energies, per Co, are from rougher runs with fewer k-points, on the structure relaxed from parallel spins. With the two compared states relaxed and with the full k-points, this state lies 4.7 meV per Co below the state without moments.", "In its magnetic order, a distortion strains the crystal by up to 0.5% and shifts atoms by up to 0.03 Å, which is averaged out in the structure that is given."]}}